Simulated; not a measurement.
{"formula": "Ir0.75Rh0.25Ge", "space_group": "Pnma", "property": "random alloy", "of": {"alloy": "Ir1-xRhxGe", "x": 0.25}, "method": {"name": "r²SCAN on a special quasirandom cell of 64 atoms, at 0 K and without the entropy of mixing", "program": "The DFT code, and icet 4.0 for the arrangement", "known_error": "We have no test on such alloys, and in our tests on eight alloys of two metals, the mixing energy missed the measured or fitted one by 17 meV per atom on average, and by 48 in Cu–Au."}, "notes": ["Neither end member was found to have moments, and the cell was calculated without spin.", "The formation energy is relative to fcc Ir, fcc Rh and diamond Ge."], "values": {"mixing_energy_meV_per_atom": -4.2, "interaction_parameter_eV_per_shared_site": -0.045, "formation_energy_eV_per_atom": -0.395, "density_g_per_cm3": 12.98, "volume_Å3_per_atom": 15.51, "volume_above_vegards_law_percent": 0.0}, "structure": {"cell": {"a": 5.589, "b": 3.527, "c": 6.295}, "sites": [[{"Ir": 0.75, "Rh": 0.25}, "4c", 0.0027, 0.25, 0.2082], ["Ge", "4c", 0.1937, 0.25, 0.5762]], "relaxed_in": "r²SCAN", "starting_structure": "one between the relaxed IrGe and RhGe, both begun in the structure of IrGe, which is a measured one from the Crystallography Open Database"}, "ground_state": {"method": "r²SCAN", "program": "dft", "energy_above_hull_meV_per_atom": 0}, "notes_on_the_results": {"notes": ["Among measured and predicted phases the hull is of IrGe (Pnma) and RhIrGe2 (Pmn2_1), and lies 3 meV per atom below the end members in this structure, from which the mixing energy is taken. The alloy lies below that hull.", "The mixing energy takes the end members on the cell's own k-points, and would be −3.8 meV per atom with them on their usual meshes. In our tests on small cells of metals, the k-points left errors of up to 4 meV per atom in the mixing energy.", "The structure is the supercell's average, in IrGe's symmetry, and the atoms lie up to 0.04 Å from its sites. A learned potential took the relaxation's first steps, and DFT finished it.", "Another structure of this formula, one from OQMD in space group Pm, lies 1 meV per atom above the crystal, which counts as a tie, and has nearly the same volume."]}, "run_times": {"this_property": ["r²SCAN single point, 5 runs (8 atoms): from 8 s (240 k-points, spin-polarised, light settings) to 22 s (72 k-points, spin-polarised) on 4 vCPUs, summing to 77 s.", "r²SCAN relaxation (8 atoms, 320 k-points, 6 steps): 6 s on 16 vCPUs (AMD EPYC).", "r²SCAN relaxation (8 atoms, 672 k-points, 6 steps): 67 s on 4 vCPUs (Intel Xeon Platinum 8259CL).", "r²SCAN single point with band energies (8 atoms, 360 k-points, bands at 305 k-points): 22 s on 4 vCPUs (Intel Xeon Platinum 8488C).", "r²SCAN single point with density of states (8 atoms, 192 k-points, 1,536-point k-mesh for the density of states): 12 s on 4 vCPUs (Intel Xeon 6975P-C).", "r²SCAN+SOC single point with density of states (8 atoms, 192 k-points, 1,536-point k-mesh for the density of states): 97 s on 4 vCPUs (Intel Xeon Platinum 8488C).", "The learned potential PET-MAD, first guess at the structure, which DFT may not use (8 atoms): 13 s on 4 vCPUs (AMD EPYC).", "r²SCAN single point, 7 runs (8 atoms): from 10 s (270 k-points, light settings) to 27 s (1,000 k-points) on 4 vCPUs (AMD EPYC), summing to 2.0 min.", "r²SCAN single point (64 atoms, 5×5×5 k-mesh): 4.1 min on 16 vCPUs (AMD EPYC).", "r²SCAN relaxation, 2 runs: 10 s (8 atoms, 320 k-points, 7 steps) and 4.3 min (64 atoms, 48 k-points, 5 steps) on 16 vCPUs (AMD EPYC).", "r²SCAN single point with band energies (8 atoms, 360 k-points, bands at 315 k-points): 9 s on 16 vCPUs (AMD EPYC).", "The learned potential PET-MAD, relaxations of the shaken end members, with the choice of their supercell (64 atoms): 41 s on 4 vCPUs (AMD EPYC).", "icet and the learned potential PET-MAD, search for a special quasirandom structure, and its relaxation to start DFT from (64 atoms): 43 s on 4 vCPUs (AMD EPYC).", "Together these used 2.9 vCPU-hours.", "Of these, the runs added for a random alloy's supercell (methods run: r²SCAN, a learned potential) used 2.8 vCPU-hours.", "A calculation may also rest on runs that weren't added for it.", "Its runs, timed or not, include those on its pure end members."]}}